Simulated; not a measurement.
{"formula": "C5H5BrCuIN2", "space_group": "P2_1/c", "property": "band gap", "method": {"name": "HSE06, without phonons or spin–orbit coupling, but for the values that name the coupling", "program": "dft", "known_error": "In our tests on 80 compounds of Cu or Ag, HSE06 missed the measured gap by 0.35 eV on average, and was usually too narrow."}, "notes": ["The change that spin–orbit coupling makes to the gap is from HSE06 made self-consistent with it.", "Coordinates of k are in the reciprocal axes of the conventional cell.", "The remaining notes are on the crystal's structure and ground state.", "r²SCAN binds monovalent Cu in halides too weakly against divalent Cu and the metal, by 0.3 to 0.5 eV for each Cu atom in our tests against measurement. So it makes the real CuCl, CuBr and CuI unstable, and halides with less Cu too stable."], "structure": {"cell": {"a": 8.704, "b": 4.104, "c": 21.569, "beta": 97.64}, "sites": [["Cu", "4e", 0.0395, 0.1789, 0.207], ["C", "4e", 0.1698, 0.5404, 0.5968], ["C", "4e", 0.2799, 0.6291, 0.5597], ["C", "4e", 0.3502, 0.2519, 0.1632], ["C", "4e", 0.434, 0.54, 0.577], ["C", "4e", 0.4687, 0.1545, 0.1289], ["N", "4e", 0.2037, 0.1405, 0.149], ["N", "4e", 0.3829, 0.0485, 0.7138], ["H", "4e", 0.05, 0.6145, 0.5853], ["H", "4e", 0.2908, 0.5539, 0.2305], ["H", "4e", 0.4136, 0.7366, 0.3567], ["H", "4e", 0.4772, 0.5976, 0.2153], ["H", "4e", 0.4754, 0.1188, 0.9495], ["I", "4e", 0.1486, 0.1673, 0.3252], ["Br", "4e", 0.2194, 0.6471, 0.9834]], "relaxed_in": "r²SCAN+rVV10", "starting_structure": "a measured one from the Crystallography Open Database"}, "values": {"band_gap_eV": 2.86, "gap_type": "direct", "valence_top_at": "Γ", "conduction_bottom_at": "Γ", "least_direct_gap_eV": 2.86, "band_gap_with_spin_orbit_eV": 2.78, "least_direct_gap_with_spin_orbit_eV": 2.78}, "ground_state": {"method": "r²SCAN+rVV10", "program": "dft", "energy_above_hull_meV_per_atom": 239, "band_gap_eV": 1.85, "band_gap_with_spin_orbit_eV": 1.79, "magnetic_order": "none"}, "notes_on_the_results": {"notes": ["The valence bands are as high at the zone-boundary point k = (0.5, 0, 0), to within 0.01 eV."]}, "run_times": {"this_property": ["HSE06 single point with band energies (60 atoms, 18 k-points, bands at 6 k-points): 47 s on 32 vCPUs (AMD EPYC).", "HSE06 single point (60 atoms, 8 k-points): 26 s on 32 vCPUs (AMD EPYC).", "HSE06+SOC single point (60 atoms, 8 k-points): 2.4 min on 32 vCPUs (AMD EPYC).", "Together these used 1.9 vCPU-hours."]}}